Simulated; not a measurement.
{"formula": "La4CoMn3O12", "space_group": "P-1", "property": "Bader charges", "method": {"name": "r²SCAN+U (U = 2.3 eV on Co and 1.7 eV on Mn), with Bader's analysis of the density", "program": "our DFT code", "known_error": "In our tests on over 100 crystals, our DFT code's and VASP's mean charges of an element differed by 0.01 e in the median, and by about 0.3 e at most, in perchlorates, where our DFT code's match a calculation with all the electrons."}, "notes": ["Sites are numbered by element in the order of the structure's list, and are given only where an element's atoms differ by 0.05 e or more.", "A Bader charge is not an oxidation state: in a salt it's usually smaller, and in an alloy it also counts how the atoms share the space.", "Our own script averages the atoms' charges, and gives any maximum of the density on a bond between two like atoms of a non-metal or metalloid to those atoms.", "Electrons between the atoms, as in an electride, count as an atom's unless the density has a maximum there.", "The remaining notes are on the crystal's structure and ground state.", "r²SCAN+U can choose the wrong magnetic order, or give one to a crystal that really has none."], "caution": "The crystal's structure or ground state is in some doubt; see the notes after the results.", "values": {"mean_charges_e": {"La": 2.16, "Co": 1.42, "Mn": 1.86, "O": -1.3}, "charges_of_unlike_sites_e": {"Mn1": 1.82, "Mn2": 1.94, "Mn3": 1.8}, "mean_basin_volumes_Å3": {"La": 17.4, "Co": 8.4, "Mn": 7.2, "O": 11.8}}, "structure": {"cell": {"a": 5.526, "b": 5.563, "c": 7.825, "alpha": 89.8, "beta": 90.16, "gamma": 90.67}, "sites": [["La", "2i", 0.0101, 0.4643, 0.2475], ["La", "2i", 0.4965, 0.9689, 0.248], ["Co", "1a", 0, 0, 0], ["Mn", "1b", 0, 0, 0.5], ["Mn", "1e", 0.5, 0.5, 0], ["Mn", "1h", 0.5, 0.5, 0.5], ["O", "2i", 0.0688, 0.9897, 0.7416], ["O", "2i", 0.2285, 0.7043, 0.4615], ["O", "2i", 0.2317, 0.7117, 0.037], ["O", "2i", 0.2814, 0.2112, 0.4611], ["O", "2i", 0.2902, 0.2291, 0.0401], ["O", "2i", 0.4249, 0.4871, 0.7586]], "relaxed_in": "r²SCAN+U (U = 2.3 eV on Co and 1.7 eV on Mn)", "starting_structure": "a guess, made by putting other elements into another crystal's structure, and relaxing or resizing it with learned potentials"}, "ground_state": {"method": "r²SCAN+U", "program": "our DFT code", "energy_above_hull_meV_per_atom": 0, "magnetic_order": "ferromagnetic", "kind_of_order_is_decided_in_this_method": false}, "notes_on_the_results": {"notes": ["The remaining notes are on the crystal's structure and ground state.", "The gap depends on the magnetic order: on the k-points of the final runs in r²SCAN+U, an order with opposed spins at +17.8 meV per Co or Mn atom has a gap of about 0.5 eV, where the given order has none.", "The crystal comes out as a metal with its U, which suits insulators: a U favours moments, and an order of charges or orbitals that would open a gap can be missed."]}, "run_times": {"this_property": ["Our DFT code, r²SCAN+U single point with Bader charges (20 atoms, 512 k-points, spin-polarised): 3.4 min on 16 vCPUs (AMD EPYC)."]}}